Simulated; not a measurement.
{"formula": "RbIn2CrBr6", "space_group": "P2_1/c", "property": "Bader charges", "method": {"name": "r²SCAN+U+rVV10 (U = 1 eV on Cr), with Bader's analysis of the density", "program": "our DFT code", "known_error": "In our tests on over 100 crystals, our DFT code's and VASP's mean charges of an element differed by 0.01 e in the median, and by about 0.3 e at most, in perchlorates, where our DFT code's match a calculation with all the electrons."}, "notes": ["A Bader charge is not an oxidation state: in a salt it's usually smaller, and in an alloy it also counts how the atoms share the space.", "Our own script averages the atoms' charges, and gives any maximum of the density on a bond between two like atoms of a non-metal or metalloid to those atoms.", "The remaining notes are on the crystal's structure and ground state.", "In our tests on five chlorides and bromides, the gap in r²SCAN with a U was up to 1.5 eV too narrow.", "r²SCAN+U+rVV10 can choose the wrong magnetic order, or give one to a crystal that really has none."], "structure": {"cell": {"a": 6.98, "b": 8.751, "c": 11.992, "beta": 119.03}, "sites": [["Rb", "2a", 0, 0, 0], ["In", "4e", 0.1965, 0.0705, 0.7398], ["Cr", "2d", 0.5, 0, 0.5], ["Br", "4e", 0.1697, 0.1459, 0.4767], ["Br", "4e", 0.2689, 0.7371, 0.903], ["Br", "4e", 0.4245, 0.0933, 0.2834]], "relaxed_in": "r²SCAN+U+rVV10 (U = 1 eV on Cr)", "starting_structure": "a calculated one from the Alexandria database"}, "values": {"mean_charges_e": {"Rb": 0.85, "In": 0.73, "Cr": 1.5, "Br": -0.63}, "mean_basin_volumes_Å3": {"Rb": 28.9, "In": 31.1, "Cr": 10.3, "Br": 36.0}}, "ground_state": {"method": "r²SCAN+U+rVV10", "program": "our DFT code", "energy_above_hull_meV_per_atom": 71, "magnetic_order": "ferromagnetic"}, "run_times": {"this_property": ["Our DFT code, r²SCAN+U+rVV10 single point with Bader charges (20 atoms, 96 k-points, spin-polarised): 99 s on 16 vCPUs (Intel Xeon)."]}}